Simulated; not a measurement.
{"formula": "DyOF", "space_group": "R-3m", "property": "point defect", "of": {"defect": "Hf on Dy's site"}, "method": {"name": "HSE06 supercell at one k-point, with the atoms held where r²SCAN left them after a search in PBEsol, and corrected for its size", "program": "VASP 6.6.1, with our DFT code for the band gap and the permittivities, and pydefect 0.10.1 for the correction"}, "notes": ["Charges from +1 to −1 were calculated, in a supercell of 66 atoms whose images lie 10.0 Å apart. There, at one mean-value k-point, away from Γ, VASP relaxed eleven defect structures with PBEsol, and then, with r²SCAN, the best at each charge that the defect held. A relaxation stops, often at its first step in the second functional, once it is predicted to gain under 4 meV more in the first or 8 meV in the second, and that gain is counted. One that runs out of steps may have up to 50 meV left. The size correction (after Kumagai and Oba) uses a static permittivity of 11.8 to 12.5 by axis.", "VASP then ran HSE06 on four of the defect's structures and on the perfect cell, with the atoms held. Those are the states that were stable in r²SCAN or might become so, with any other spin that lay lowest in PBEsol but that neither of the two could hold, and the hybrid hasn't tested any other charge. The valence-band top is the perfect cell's highest level, moved by r²SCAN's step from its k-point to the true top, and the gap of 6.7 eV is HSE06's by our DFT code. The 4f electrons of Dy are held in the core, so any band edge, level or trapping that they would bring is left out.", "Where Hf has a partly filled d or f shell, its levels are less sure, since its structures and spins come from semilocal functionals, and a hybrid too can misplace such a shell.", "Each charge's spin was chosen at a k-point that splits degenerate levels, and in PBEsol unless another came close there, so a higher one may be the true one. Only the nearest neighbours are listed, so longer bonds may be left out.", "Spin–orbit coupling is left out, though it is strong in the 5d shell of Hf, so any level or spin that involves that shell is less sure.", "The remaining notes are on the crystal's structure and ground state.", "Dy is calculated as trivalent, with its 4f electrons held in the core, so their moment and levels are left out. Its PAW file is pslibrary's, regenerated with an added f projector that was set by agreement with VASP.", "The gap in r²SCAN is usually too narrow, but the 4f levels that are left out, above all Pr's and Tb's, can really lie inside a wide gap, and make the real one narrower still."], "caution": "Some of these results are doubtful; see the notes after them.", "values": {"host_band_gap_eV": 6.66, "stable_charges": [1, 0, -1], "transition_levels": [{"charges": "+1/0", "above_valence_band_eV": 5.82, "below_conduction_band_eV": 0.84}, {"charges": "0/-1", "above_valence_band_eV": 5.86, "below_conduction_band_eV": 0.81}]}, "structure": {"cell": {"a": 3.789, "c": 18.845}, "sites": [["Dy", "6c", 0, 0, 0.2417], ["O", "6c", 0, 0, 0.1213], ["F", "6c", 0, 0, 0.3696]], "relaxed_in": "r²SCAN", "starting_structure": "a calculated one from the Materials Project"}, "ground_state": {"method": "r²SCAN", "program": "our DFT code", "energy_above_hull_meV_per_atom": 0, "magnetic_order_without_4f_moments": "none"}, "notes_on_the_results": {"notes": ["As the Fermi level rises through the gap, the defect's charge goes from +1 to 0, then −1. (+1/0) lies 5.82 eV above the valence-band top and 0.84 eV below the conduction-band bottom. (0/−1) lies 5.86 eV above the valence-band top and 0.81 eV below the conduction-band bottom.", "Counting from the valence-band top, the study from r²SCAN's energies, in the same gap, has (+1/0) at 5.50 eV; (0/−1) unsettled at 6.15 eV. That study's energy at a charge of 0 isn't plain r²SCAN's, whose self-interaction tends to spread a carrier. The trapped electron's energy is taken from its orbital, as calculated in the same structure without that carrier. Not all of that study's levels are settled.", "At a charge of +1, it has 4 O at 2.05 to 2.08 Å and 4 F at 2.38 to 2.46 Å, where Dy had 4 O at 2.26 Å and 4 F at 2.42 Å. At a charge of 0, with one unpaired electron and 69% of the atoms' spin on six Dy, it has 4 O at 2.02 to 2.08 Å and 4 F at 2.35 to 2.50 Å, where Dy had 4 O at 2.26 Å and 4 F at 2.42 Å. At a charge of −1, it has 4 O at 2.04 to 2.23 Å and 2 F at 2.26 to 2.57 Å, where Dy had 4 O at 2.26 Å and 4 F at 2.42 Å (of which 2 F are now 2.82 Å away), and lies 0.4 Å off the site.", "With self-interaction taken out, the study in r²SCAN traps an electron 1.17 eV from the conduction-band bottom, at a charge of 0. Methods can differ by half an eV or more on such a carrier, even on one structure.", "The charge 0 is stable by only 0.02 eV, which is within this method's error, so it may not be stable at all. In the study in r²SCAN, the last electron at a charge of −1 is bound hardly more deeply, if at all, than one that traps itself in the perfect crystal, which gains perhaps 0.67 eV with its self-interaction avoided. So it may belong or pass to the host, and that charge may not be stable. HSE06 often makes so wide a gap too narrow, by a few tenths of an eV or, in the widest, by over 2 eV, so levels may lie further from one edge or both than is given, and one just inside the true gap may be missed."], "on_the_method": {"known_error": "Twenty donors' levels were 0.13 eV from measured ones on average, but the eight deeper than 0.1 eV were 0.3 off and the worst 1.2."}}, "run_times": {"this_property": ["Our DFT code, r²SCAN single point (6 atoms, 108 k-points): 5 s on 4 vCPUs (Intel Xeon).", "Our DFT code, HSE06 single point with band energies (6 atoms, 64 k-points, bands at 2 k-points): 18 s on 16 vCPUs (AMD EPYC).", "Our DFT code, r²SCAN single point with band energies (6 atoms, 256 k-points, bands at 4 k-points): 9 s on 4 vCPUs (AMD EPYC).", "Our DFT code, r²SCAN DFPT Γ-point phonons, permittivity and Born charges with their ground state (6 atoms, 108 k-points): 36 s on 4 vCPUs (AMD EPYC 9R45).", "pydefect, finite-size charge corrections, 20 runs: 2 to 3 s each on 4 vCPUs, summing to 50 s.", "Its runs, timed or not, include those on the perfect crystal, and the semilocal search for the defect's structures."]}}